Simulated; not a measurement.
{"formula": "SrCaSn2O6", "space_group": "Pmn2_1", "property": "refractive index and optical absorption", "method": {"name": "r²SCAN by independent particles, moved to HSE06's gap, without excitons, local fields, phonons or spin–orbit coupling", "program": "dft", "known_error": "In our tests on 54 crystals with direct gaps over 1.2 eV, it missed the refractive index measured below the gap by 3% on average, while Abbe numbers were about a quarter too high, and absorption near the edge was often only half the measured."}, "notes": ["The onsets share the error of HSE06's gap. In our tests on 31 oxides and halides of Zn, Cd, Ga, In, Ge, Sn or Sb, HSE06's gap was nearly always narrower than the measured one, by 0.55 eV on average.", "The remaining notes are on the crystal's structure and ground state.", "The gap in r²SCAN is typically 20 to 30% too narrow, by our tests."], "structure": {"cell": {"a": 7.989, "b": 5.718, "c": 5.622}, "sites": [["Sr", "2a", 0, 0.218, 0], ["Ca", "2a", 0, 0.698, 0.4785], ["Sn", "4b", 0.2493, 0.7526, 0.9925], ["O", "2a", 0, 0.2821, 0.5675], ["O", "2a", 0, 0.7719, 0.8938], ["O", "4b", 0.2009, 0.9524, 0.2926], ["O", "4b", 0.2068, 0.4676, 0.2087]], "relaxed_in": "r²SCAN", "starting_structure": "a calculated one from the Open Quantum Materials Database"}, "values": {"refractive_index_at_long_wavelengths": 1.92, "electronic_permittivity": 3.7, "refractive_index_at_589_nm": 1.96, "refractive_index_at_589_nm_by_polarisation": {"along a": 1.96, "along b": 1.96, "along c": 1.97}, "birefringence_at_long_wavelengths": 0.01, "birefringence_at_589_nm": 0.01, "abbe_number": 34, "onset_of_direct_absorption_at_1_per_μm_eV": 4.2, "onset_above_band_gap_eV": 0.37, "onset_of_direct_absorption_at_10_per_μm_eV": 4.68, "direct_absorption_at_589_nm_per_μm": 0, "efficiency_of_an_ideal_solar_cell_0.5_μm_thick_by_direct_absorption_percent": 0.0}, "ground_state": {"method": "r²SCAN", "program": "dft", "energy_above_hull_meV_per_atom": 10, "magnetic_order": "none"}, "notes_on_the_results": {"notes": ["Every transition is moved up by 0.92 eV, which makes the least direct gap 3.90 eV, as in HSE06. The band gap in HSE06 is 3.83 eV, and without phonons nothing is absorbed between the two.", "The transition across r²SCAN's least direct gap, at Γ, is forbidden or nearly so: its Kane energy 2|p|²/m is under 0.01 eV. The first transition at that point whose mean Kane energy is 1 eV or more lies 0.30 eV higher.", "The polarisations' onsets lie close together: their spread, from where one reaches 1 per μm to where all do, is 0.05 eV.", "Up to 11 eV, the mean ε₂, smoothed, has a peak of 4.9 at 9.7 eV."]}, "run_times": {"this_property": ["HSE06 single point with band energies (20 atoms, 32 k-points, bands at 1 k-point): 26 s on 16 vCPUs (AMD EPYC).", "r²SCAN single point with independent-particle optics, 2 runs (20 atoms, 72 k-points): 37 s (1 k-point for the optics, 51 empty bands) and 6.8 min (77 empty bands) on 4 vCPUs (AMD EPYC).", "Together these used 37 vCPU-minutes."]}}